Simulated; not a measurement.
{"formula": "Y3Pt3Al8", "space_group": "C2/m", "property": "plasma frequency and Fermi velocity", "method": {"name": "r²SCAN", "program": "The DFT code and BoltzTraP2 26.3.1", "known_error": "In our tests on 28 metals, its plasma frequencies missed the measured ones by 13% in the median and were mostly too high, most of all in the magnets Fe and FeSn, at 1.7 and 2.6 times the measured."}, "notes": ["BoltzTraP2 interpolated the bands from 1690 irreducible k-points. The sums over the Fermi surface are at 300 K, without spin–orbit coupling. The plasma frequency is Drude's, unscreened. All electrons are taken to have one mean free path λ, which isn't calculated. Correlations that make electrons heavier are left out."], "structure": {"cell": {"a": 15.657, "b": 4.358, "c": 9.227, "beta": 125.8}, "sites": [["Y", "2a", 0, 0, 0], ["Y", "4i", 0.2866, 0, 0.293], ["Pt", "2c", 0, 0, 0.5], ["Pt", "4i", 0.353, 0, 0.9954], ["Al", "4i", 0.1348, 0, 0.4258], ["Al", "4i", 0.1524, 0, 0.8691], ["Al", "4i", 0.3479, 0, 0.7165], ["Al", "4i", 0.4948, 0, 0.3268]], "relaxed_in": "r²SCAN", "starting_structure": "a calculated one from the Alexandria database"}, "values": {"plasma_frequency_eV": 3.13, "rms_fermi_velocity_1e5_m_per_s": 4.68, "resistivity_times_mean_free_path_1e-16_ohm_m2": 24.8, "lowest_plasma_frequency_eV": 2.51, "highest_plasma_frequency_eV": 4.01, "resistivity_times_mean_free_path_along_best_axis_1e-16_ohm_m2": 15.2, "resistivity_times_mean_free_path_along_worst_axis_1e-16_ohm_m2": 39.3}, "ground_state": {"method": "r²SCAN", "program": "dft", "energy_above_hull_meV_per_atom": 64, "magnetic_order": "none"}, "notes_on_the_results": {"notes": ["The plasma frequency is 4.01 eV along b, 2.66 at 11° from c and 2.51 at 11° from the normal to the bc plane, with a root mean square of 3.13. On their own k-mesh, these sums have 0.31 states per eV and atom at the Fermi level.", "The resistivity times λ is 15.2 × 10⁻¹⁶ Ω m² along b, 33.6 at 14° from [10−1] and 39.3 at 20° from [101], with a harmonic mean of 24.8."]}, "run_times": {"this_property": ["r²SCAN single point with band energies, 8 runs (14 atoms, 189 k-points): from 9 s (bands at 82 k-points) to 26 s (bands at 845 k-points) on 16 vCPUs, summing to 2.7 min.", "BoltzTraP2, band interpolation and Boltzmann transport, 4 runs (14 atoms, 6 bands): from 2 s (82 irreducible k-points) to 14 s (1,690 irreducible k-points) on 4 vCPUs (AMD EPYC), summing to 24 s.", "Together these used 45 vCPU-minutes."]}}